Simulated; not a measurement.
{"formula": "Ge5Si11", "space_group": "Cm", "property": "point defect", "of": {"defect": "In on Ge's site", "site": ["Ge", "2a", 0.8702, 0, 0.0582]}, "method": {"name": "DD-RSH-CAM supercell at one k-point, with the atoms held where r²SCAN left them after a search in PBEsol, and corrected for its size", "program": "VASP 6.6.1, with our DFT code for the band gap and the permittivities, and pydefect 0.10.1 for the correction", "known_error": "Four deep acceptors' levels were 0.4 to 1.2 eV deeper than measured."}, "notes": ["Only the nearest neighbours are listed, so longer bonds may be left out."], "caution": "Some of these results are doubtful; see the notes after them.", "structure": {"cell": {"a": 27.809, "b": 3.895, "c": 13.492, "beta": 113.83}, "sites": [["Ge", "2a", 0, 0, 0], ["Ge", "2a", 0.028, 0, 0.3565], ["Ge", "2a", 0.1241, 0, 0.4375], ["Ge", "2a", 0.4036, 0, 0.1725], ["Ge", "2a", 0.528, 0, 0.6073], ["Ge", "2a", 0.6534, 0, 0.0443], ["Ge", "2a", 0.7478, 0, 0.6263], ["Ge", "2a", 0.7795, 0, 0.4808], ["Ge", "2a", 0.8702, 0, 0.0582], ["Ge", "2a", 0.9038, 0, 0.9169], ["Si", "2a", 0.0295, 0, 0.8557], ["Si", "2a", 0.1222, 0, 0.9321], ["Si", "2a", 0.1537, 0, 0.7935], ["Si", "2a", 0.1549, 0, 0.2944], ["Si", "2a", 0.2475, 0, 0.3697], ["Si", "2a", 0.2467, 0, 0.8731], ["Si", "2a", 0.279, 0, 0.2312], ["Si", "2a", 0.2797, 0, 0.7366], ["Si", "2a", 0.372, 0, 0.3137], ["Si", "2a", 0.3721, 0, 0.8071], ["Si", "2a", 0.4039, 0, 0.6694], ["Si", "2a", 0.497, 0, 0.7498], ["Si", "2a", 0.4976, 0, 0.2463], ["Si", "2a", 0.5304, 0, 0.1109], ["Si", "2a", 0.623, 0, 0.1881], ["Si", "2a", 0.6228, 0, 0.6863], ["Si", "2a", 0.6539, 0, 0.5482], ["Si", "2a", 0.7482, 0, 0.1236], ["Si", "2a", 0.7762, 0, 0.9805], ["Si", "2a", 0.8741, 0, 0.5619], ["Si", "2a", 0.9033, 0, 0.4206], ["Si", "2a", 0.9959, 0, 0.4966]], "relaxed_in": "r²SCAN", "starting_structure": "a calculated one from the Open Quantum Materials Database"}, "values": {"host_band_gap_eV": 0.98, "stable_charges": [0, -1], "transition_levels": [{"charges": "0/-1", "above_valence_band_eV": null, "below_conduction_band_eV": null}]}, "ground_state": {"method": "r²SCAN", "program": "our DFT code", "energy_above_hull_meV_per_atom": 7, "magnetic_order": "none"}, "notes_on_the_results": {"notes": ["Charges from +1 to −1 were calculated, in a supercell of 96 atoms whose images lie 11.7 Å apart. There, at one mean-value k-point, away from Γ, VASP relaxed eleven defect structures with PBEsol, and then, with r²SCAN, the best at each charge that the defect held. A relaxation stops, often at its first step in the second functional, once it is predicted to gain under 4 meV more in the first or 8 meV in the second, and that gain is counted. One that runs out of steps may have up to 50 meV left. The size correction (after Kumagai and Oba) uses a static permittivity of 12.6 to 12.7 by axis. Of three sites it is on the one that is lowest at a charge of −1, by 0.08 and 0.12 eV in PBEsol. Its other charges were started only there, and on another site its levels may differ. Of the ten sites that Ge has, only three were calculated.", "VASP then ran DD-RSH-CAM on three of the defect's structures and on the perfect cell, with the atoms held. Those are the states that were stable in r²SCAN or might become so, and the hybrid hasn't tested any other charge. The valence-band top is the perfect cell's highest level, moved by r²SCAN's step from its k-point to the true top, and the gap of 1.0 eV is DD-RSH-CAM's by our DFT code. DD-RSH-CAM's share of exact exchange falls from 100% at short range to 8% at long range, which is the inverse of the crystal's electronic permittivity, and is half way between at 0.4 Å.", "A carrier is widely spread in the hybrid. In so small a cell its exchange with itself and the size correction then make its level too deep, so that isn't settled. In our tests such acceptors came out 0.15 to 0.35 eV deeper than measured.", "A charge of +1 isn't counted, since its last carriers are probably the band's own, which only so small a cell holds near the defect.", "As the Fermi level rises through the gap, the defect's charge seems to go from +1 to 0, then −1. (+1/0) isn't settled, and came out 0.03 eV above the valence-band top and 0.94 eV below the conduction-band bottom. (0/−1) isn't settled, and came out 0.27 eV above the valence-band top and 0.70 eV below the conduction-band bottom.", "Counting from the valence-band top, the study from r²SCAN's energies, in HSE06's gap of 1.0 eV, has (0/−1) at 0.13 eV. That puts (0/−1) 0.92 eV below HSE06's conduction-band bottom.", "At a charge of −1, it has 3 Ge at 2.54 Å and 1 Si at 2.53 Å, where Ge had 1 Si at 2.39 Å and 3 Ge at 2.43 Å. At a charge of 0, with one unpaired electron and 33% of the atoms' spin on two Ge and one In, it has 1 Si at 2.52 Å and 3 Ge at 2.55 to 2.59 Å, where Ge had 1 Si at 2.39 Å and 3 Ge at 2.43 Å. At a charge of +1, it has 1 Si at 2.51 Å and 3 Ge at 2.55 to 2.64 Å, where Ge had 1 Si at 2.39 Å and 3 Ge at 2.43 Å.", "At a charge of +1 and 0 a carrier has a wide orbital, which in so small a cell gains up to 0.12 eV too much by exchange with itself, so it may be bound that much less.", "The remaining notes are on the crystal's structure and ground state.", "At its size, the gap in r²SCAN is typically 20 to 40% too narrow, by our tests, and can be under half the real one."]}, "run_times": {"this_property": ["Our DFT code, r²SCAN DFPT permittivity and Born charges with their ground state (32 atoms, 80 k-points, further k-points of its own for the field's response): 6.1 min on 16 vCPUs (AMD EPYC).", "Our DFT code, RPA@r²SCAN dielectric matrix at one q-point with its ground state (32 atoms, 3 k-points, 2,788 empty bands, 100 eV screening cutoff): 10 min on 16 vCPUs (AMD EPYC).", "Our DFT code, DD-RSH-CAM single point (32 atoms, 20 k-points): 4.6 min on 32 vCPUs (AMD EPYC).", "Our DFT code, DD-RSH-CAM's screened stand-in single point with band energies (32 atoms, 20 k-points, bands at 3 k-points): 6.7 min on 32 vCPUs (AMD EPYC).", "Our DFT code, r²SCAN single point (32 atoms, 20 k-points): 22 s on 4 vCPUs (AMD EPYC).", "Our DFT code, HSE06 single point with band energies (32 atoms, 20 k-points, bands at 3 k-points): 5.2 min on 32 vCPUs (AMD EPYC).", "Our DFT code, r²SCAN single point with band energies (32 atoms, 48 k-points, bands at 4 k-points): 17 s on 16 vCPUs (AMD EPYC).", "Our DFT code, r²SCAN DFPT Γ-point phonons, permittivity and Born charges with their ground state (32 atoms, 80 k-points, further k-points of its own for the field's response): 23 min on 16 vCPUs (AMD EPYC).", "pydefect, finite-size charge corrections, 14 runs: 2 to 4 s each on 4 vCPUs (AMD EPYC), summing to 38 s.", "Its runs, timed or not, include those on the perfect crystal, and the semilocal search for the defect's structures."]}}